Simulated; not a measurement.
{"formula": "CsGeCl3", "space_group": "R3m", "property": "an insulator's optical gap, which is its quasiparticle gap less the exciton's binding", "method": {"name": "G₀W₀ with the Wannier–Mott model, starting from the crystal as relaxed in r²SCAN+rVV10", "program": "dft", "as_run": ["Optical gap by G₀W₀, with the Wannier–Mott model in place of the Bethe–Salpeter equation, in the DFT code, from r²SCAN's states on its structure from r²SCAN+rVV10. Spin–orbit coupling, phonons and the ions' screening are left out."], "by_quantity": ["optical gap: G₀W₀ and the Wannier–Mott model, for the lowest exciton, which may be dark or indirect; with the binding by the Wannier–Mott model"], "in_general": "The lowest singlet exciton's binding energy is taken off G₀W₀'s gap from r²SCAN, which copper can make 1 eV too low. Spin–orbit coupling, phonons and the ions' screening are left out. The result missed 45 measured optical gaps above 3 eV by 0.4 eV on average, against HSE06's 0.8. It was 0.3 eV too high in d⁰ and f⁰ oxides under 5 eV, probably partly because our basis is incomplete, and averaged 0.3 too low above 5 eV. The DFT code calculates the quasiparticle levels and solves the equation. Our own scripts extrapolate both in k-points and basis, subtract the binding from the gap, and use the Wannier–Mott formula for an exciton that is too wide.", "caveats": ["No parameter was fitted to measurement, but r²SCAN is G₀W₀'s usual start here because it came nearest to measured gaps in tests, which may have included this crystal."]}, "notes": ["Optical gap by G₀W₀, with the Wannier–Mott model in place of the Bethe–Salpeter equation, in the DFT code, from r²SCAN's states on its structure from r²SCAN+rVV10. Spin–orbit coupling, phonons and the ions' screening are left out."], "caution": "Some of these results are doubtful; see the notes after them.", "structure": {"cell": {"a": 7.573, "c": 9.294}, "sites": [["Cs", "3a", 0, 0, 0], ["Ge", "3a", 0, 0, 0.4859], ["Cl", "9b", 0.1534, 0.8466, 0.3485]], "relaxed_in": "r²SCAN+rVV10", "starting_structure": "a calculated one from the Materials Project"}, "values": {"optical_gap_by_G₀W₀_and_the_Wannier–Mott_model_in_eV": "3.24 (with the binding by the Wannier–Mott model)", "energy_of_the_lowest_direct_exciton_by_G₀W₀_and_the_Wannier–Mott_model_in_eV": 3.24, "excess_of_the_least_direct_gap_over_the_band_gap_by_G₀W₀_before_the_exciton_in_eV": 0, "binding_energy_of_the_exciton_that_the_optical_gap_counts_in_eV": "0.14 (by the Wannier–Mott model)", "band_gap_by_G₀W₀_before_the_exciton_in_eV": 3.38, "is_found_to_have_a_dark_or_weak_lowest_exciton_with_no_bright_line_within_0.4_eV_(counted_as_no_if_its_brightness_isn't_calculated)": false}, "notes_on_the_results": {"notes": ["Band gap by G₀W₀: 3.38 eV, direct, at the zone-boundary point k = (0, 0, 1.5). Here k is in the reciprocal axes of the conventional cell.", "The exciton is too wide for the equation's k-meshes, so its binding there isn't settled. The Wannier–Mott model stands in, with r²SCAN's masses and an electronic permittivity of 3.91 by perturbation theory. It gives a binding energy of 0.14 eV. The exciton's brightness isn't calculated.", "Optical gap: 3.24 eV, with a numerical error of about 0.13 eV."], "on_the_method": {"caveats": ["The exciton is too wide for the equation's k-meshes, so its binding there isn't settled. The Wannier–Mott model stands in, with r²SCAN's masses and an electronic permittivity of 3.91 by perturbation theory. It gives a binding energy of 0.14 eV."], "uncertainty_of_the_calculation": {"optical gap": "0.13 eV"}}}, "run_times": {"this_calculation": ["G₀W₀@r²SCAN quasiparticle energies with their ground state, 6 runs (5 atoms): from 4 s (2 k-points, 371 bands, 100 eV screening cutoff) to 31 s (2 k-points, 1,487 bands, 260 eV screening cutoff) on 4 vCPUs (AMD EPYC), summing to 92 s.", "G₀W₀@r²SCAN quasiparticle energies with their ground state (5 atoms, 2 k-points, 2,817 bands, 400 eV screening cutoff): 44 s on 16 vCPUs (Intel Xeon).", "r²SCAN+rVV10 single point with band energies (5 atoms, 54 k-points, bands at 10 k-points): 4 s on 4 vCPUs (AMD EPYC).", "r²SCAN single point, 2 runs (5 atoms): 6 s (54 k-points) and 9 s (256 k-points) on 4 vCPUs (AMD EPYC).", "r²SCAN single point with band energies, 5 runs (5 atoms): from 5 s (256 k-points, bands at 1 k-point) to 9 s (54 k-points, bands at 69 k-points) on 4 vCPUs (AMD EPYC), summing to 35 s.", "r²SCAN DFPT permittivity and Born charges with their ground state (5 atoms, 128 k-points, 360-point k-mesh for the field's response in a reduced basis, 896-point k-mesh for the sum of the electric susceptibility): 1.9 min on 4 vCPUs (AMD EPYC).", "BSE@r²SCAN singlet and triplet excitons with their ground state and RPA screening, 4 runs (5 atoms, 1 valence and 3 conduction bands, 124 empty bands in the screening, 50 eV screening cutoff): from 6 s (32 k-points) to 6.8 min (256 k-points) on 16 vCPUs, summing to 12 min.", "Together these used 3.7 vCPU-hours."]}}